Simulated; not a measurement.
{"material": "amorphous Ge₁₉As₁₇S₃₃Se₃₁", "nominal_atomic_percent": {"As": 17.0, "Ge": 19.0, "S": 33.0, "Se": 31.0}, "how_its_cells_were_made": "A learned potential (a NEP) cooled 6 melts of about 100 atoms (starting temperature 1200 K) at 0.7 K/ps, under 0.3 GPa, and another, PET-MAD, annealed them. VASP, in r²SCAN+rVV10 without spin, then relaxed each glass's atoms and volume at 0 K. The melts were cooled under a load, which was chosen to bring six trial glasses near their measured densities. So fast a quench leaves more disorder than a real glass has, and the composition may really crystallise or unmix.", "cell": "Number 2 of 6. One cell's values scatter about the glass's.", "atoms_in_the_cell": {"As": 18, "Ge": 20, "S": 34, "Se": 32}, "structure": {"method": "A learned potential's quench, last relaxed in r²SCAN+rVV10 by our DFT code.", "cubic_cell_side_angstrom": 14.386, "positions_angstrom": {"As": [[13.77, 7.72, 2.69], [12.01, 0.35, 9.6], [3.52, 7.46, 9.03], [3.93, 12.74, 13.55], [13.93, 3.14, 10.05], [12.47, 11.42, 11.18], [9.96, 8.5, 10.86], [2.97, 3.89, 7.79], [3.19, 1.09, 5.1], [4.88, 12.87, 3.93], [8.44, 10.37, 7.65], [6.82, 5.25, 12.7], [0.21, 10.99, 6.04], [3.99, 2.56, 11.04], [4.78, 9.62, 5.42], [2.58, 9.23, 14.3], [12.61, 13.55, 1.02], [10.88, 8.55, 0.03]], "Ge": [[13.1, 7.82, 12.41], [8.8, 5.4, 2.64], [1.0, 2.45, 13.31], [10.36, 0.18, 13.47], [4.25, 10.95, 11.83], [11.59, 2.95, 7.55], [1.43, 11.01, 9.43], [7.31, 3.14, 1.25], [12.58, 10.93, 3.44], [7.0, 14.01, 14.22], [0.67, 5.58, 0.18], [7.88, 1.14, 11.16], [6.05, 2.16, 8.36], [6.99, 7.78, 4.38], [7.77, 13.42, 8.03], [12.39, 8.37, 5.76], [5.74, 8.25, 13.03], [14.18, 2.78, 2.15], [9.84, 5.77, 5.86], [14.37, 2.41, 5.12]], "S": [[9.55, 1.96, 12.42], [5.7, 12.36, 0.56], [7.96, 7.46, 2.41], [2.83, 9.24, 12.08], [4.31, 1.1, 9.28], [9.36, 12.33, 6.89], [11.12, 0.87, 1.05], [9.8, 9.69, 12.77], [12.87, 10.0, 7.18], [4.79, 7.55, 4.42], [13.26, 12.48, 4.87], [1.32, 3.47, 3.66], [2.28, 4.12, 14.08], [11.4, 0.73, 7.41], [0.63, 1.23, 0.77], [14.07, 7.19, 4.89], [14.18, 0.98, 9.4], [11.38, 6.65, 13.25], [1.09, 0.72, 5.97], [7.65, 7.19, 13.53], [4.73, 8.84, 0.56], [2.87, 4.26, 10.04], [6.09, 0.55, 12.4], [7.02, 9.95, 4.86], [6.29, 10.04, 11.79], [8.78, 13.86, 10.02], [7.71, 6.42, 6.0], [11.69, 3.57, 9.68], [11.18, 9.27, 4.09], [7.34, 2.96, 10.03], [7.47, 0.93, 1.58], [0.32, 11.47, 11.38], [7.21, 0.89, 6.93], [12.06, 12.51, 9.21]], "Se": [[9.47, 3.62, 6.75], [11.1, 11.79, 1.78], [10.88, 5.57, 3.76], [0.25, 9.98, 2.79], [9.3, 4.31, 0.59], [3.71, 10.82, 3.54], [7.22, 3.88, 3.52], [13.07, 4.55, 1.02], [2.42, 6.1, 7.18], [11.17, 7.07, 7.31], [13.29, 3.01, 12.39], [8.89, 12.75, 13.57], [5.42, 8.34, 8.21], [2.23, 11.62, 0.34], [4.82, 6.38, 11.91], [6.35, 11.51, 8.2], [4.04, 13.51, 6.15], [12.66, 1.72, 3.62], [13.12, 9.49, 14.07], [5.36, 4.09, 7.25], [1.36, 8.81, 8.6], [9.35, 10.59, 9.93], [2.25, 1.05, 11.9], [1.53, 6.79, 2.03], [3.37, 0.06, 2.9], [5.55, 4.06, 0.03], [13.52, 4.0, 6.66], [12.51, 13.67, 12.88], [0.78, 12.56, 7.77], [0.65, 6.51, 12.36], [3.55, 11.99, 9.81], [12.43, 8.68, 10.29]]}}, "density": {"method": "The volume that VASP's r²SCAN+rVV10 gave after the learned potential's quench.", "known_error": "It was about 4% under the measured density in 32 chalcogenide glasses and films.", "g_per_cm3": 3.58}, "thermal_conductivity": {"method": "Calculated by the harmonic theory of Allen and Feldman, in r²SCAN+rVV10 without spin, by our plane-wave PAW DFT code. That relaxed the cell's atoms again at its volume, to 0.003 eV/Å, and found its force constants by perturbation theory, at 300 eV and Γ. They were interpolated to 4×4×4 wavevectors, with the long-ranged forces of the Born charges. A mode's diffusivity sums its couplings to the others by the heat flux, and we gave that sum's delta function a Gaussian's standard deviation of 0.49 meV, which is four spacings of the lower half of the modes. The modes have Bose–Einstein statistics, and the structure is frozen at every temperature. Anharmonicity, the long free paths of sound waves, any electrons' heat and a film's interfaces are left out.", "known_error": "It usually reads low, and it failed its check on changes. For about 35 chalcogenide glasses and films at room temperature, it gave a median of about 0.75 of the measured value, and 0.6 to 1.15 for eight in ten. Most bulk selenides read about 0.7, as did Ge₂Sb₂Te₅, the best-measured film, while one laboratory's films and two Te-rich glasses mostly read high. It followed the changes among bulk Ge–Ga–Se glasses, but among like tellurides it did worse than assuming none. Other temperatures are unchecked, and many such glasses soften or crystallise below 600 K.", "at_300_k_w_per_m_k": 0.16, "along_x_y_and_z_at_300_k_w_per_m_k": [0.141, 0.172, 0.167], "by_temperature_w_per_m_k": {"100 K": 0.139, "150 K": 0.15, "200 K": 0.155, "250 K": 0.158, "300 K": 0.16, "400 K": 0.162, "500 K": 0.162, "600 K": 0.163}}, "dielectric_response": {"method": "Perturbation theory in r²SCAN+rVV10 by our DFT code, on one shifted k-point, with the ions' part from the harmonic modes at Γ. One soft mode can dominate that part in a cell.", "known_error": "These weren't checked against measurements, and defect levels in a quenched cell's gap can inflate them. In 99 chalcogenide cells the electronic constant was a median 6% above that of a method in VASP, and the static one 9%.", "electronic_dielectric_constant": 5.93, "static_dielectric_constant": 9.33, "mean_born_charges_e": {"As": 1.89, "Ge": 2.56, "S": -1.4, "Se": -1.18}}, "run_times": ["r²SCAN+rVV10 relaxation, perturbation theory with a field and Allen–Feldman sums in our DFT code (104 atoms): 883 s on 16 vCPUs (AMD EPYC)."]}